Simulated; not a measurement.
{"formula": "K2PuHfO6", "space_group": "Fm-3m", "property": "relaxed structure and formation energy", "method": {"name": "r²SCAN+U (U = 1 eV on Pu)", "program": "dft", "known_error": "On 18 oxides and halides of Np and Pu in our tests, each left out of the fit of its elements' energies, it missed measured formation enthalpies by 0.04 eV per atom on average, but, partly against estimated enthalpies, it put some halides 0.05 to 0.27 too low."}, "notes": ["A learned potential took the relaxation's first steps, and DFT finished it. No distortion of lower symmetry was looked for, except any that an order of spins or orbitals brings, so the crystal may be unstable against one.", "The values with spin–orbit coupling rest on a further run, with no atom moved and the spins started along c. All the others leave it out.", "The hull is built from a list of measured and predicted phases of these elements, in the same method. Most of those were relaxed by a learned potential and then loosely by DFT, which in a few left the potential's cell as it was.", "The energies of the metals with a U, and of O₂, F₂ and Cl₂, each have a shift that is fitted to measured formation enthalpies.", "The density takes Pu's mass number as 244.", "The formation energy is relative to bcc K, Pu's fitted energy, hcp Hf and O₂'s fitted energy.", "Our list of phases has no other structure of this formula, so none was compared.", "The moments on plutonium are the spins alone, without the orbital moment, which opposes the spin and is usually as large or larger. The real moments on plutonium, and their order, may be quite different, or they may vanish.", "Plutonium has no stable isotope, so this crystal is radioactive.", "Its gap is called direct or indirect in the zone of the magnetic cell, which is twice as large as the crystal's primitive cell and folds its bands.", "The formation energy isn't corrected for spin–orbit coupling.", "In our tests on NpO₂ and PuO₂, the gap in r²SCAN+U was 0.9 to 1.4 eV too narrow (against the measured gaps in McCleskey et al., J. Appl. Phys. 113, 013515, 2013).", "r²SCAN+U can choose the wrong magnetic order, or give one to a crystal that really has none."], "caution": "Some of these results are doubtful; see the notes after them.", "structure": {"cell": {"a": 8.301}, "sites": [["K", "8c", 0.25, 0.25, 0.25], ["Pu", "4a", 0, 0, 0], ["Hf", "4b", 0.5, 0.5, 0.5], ["O", "24e", 0.2493, 0, 0]], "relaxed_in": "r²SCAN+U (U = 1 eV on Pu)", "before_relaxation": {"source": "a calculated one from the Alexandria database", "space_group": "Fm-3m", "cell": {"a": 8.362}, "sites": [["K", "8c", 0.25, 0.25, 0.25], ["Pu", "4a", 0, 0, 0], ["Hf", "4b", 0.5, 0.5, 0.5], ["O", "24e", 0.2495, 0, 0]]}}, "values": {"formation_energy_eV_per_atom": -2.856, "energy_above_hull_meV_per_atom": 33, "band_gap_eV": 0.98, "gap_is_direct": false, "least_direct_gap_eV": 1.03, "density_g_per_cm3": 6.93, "volume_Å3_per_atom": 14.3, "magnetic_order": "antiferromagnetic", "kind_of_order_is_decided_in_this_method": true, "net_moment_μB_per_formula_unit": 0.0, "band_gap_with_spin_orbit_eV": 0.9, "dimensions_of_bonding": 3, "is_polar": false, "nearest_neighbours_Å": {"Pu–O": 2.07, "Hf–O": 2.08, "K–O": 2.93}, "neighbours": {"K": "12 O at 2.93 Å [KO₁₂ cuboctahedron]", "Pu": "6 O at 2.07 Å [PuO₆ octahedron]", "Hf": "6 O at 2.08 Å [HfO₆ octahedron]", "O": "1 Pu at 2.07 Å, 1 Hf at 2.08 Å and 4 K at 2.93 Å"}, "shortest_distances_of_other_pairs_Å": {"K–Pu": 3.59, "K–Hf": 3.59}, "lowest_mixture_of_other_formulas": [{"formula": "K2PuO4", "space_group": "I4/mmm", "share_of_atoms": 0.7, "formation_energy_eV_per_atom": -2.456, "structure_is_from": "the Materials Project"}, {"formula": "HfO2", "space_group": "P2_1/c", "share_of_atoms": 0.3, "formation_energy_eV_per_atom": -3.9, "structure_is_from": "the Materials Project"}], "energy_above_that_mixture_meV_per_atom": 33}, "notes_on_the_results": {"notes": ["Through its 6 O, Pu shares corners with 6 Hf. Through its 6 O, Hf shares corners with 6 Pu. That count leaves out K.", "An order of the f orbitals strains the crystal by up to 0.5%, which is averaged out in the structure that is given.", "Occupations of the f shells' natural orbitals, out of 1 for each spin, with U = 1 eV on Pu: Pu, majority 0.99, 0.98, 0.45 × 2, 0.32, 0.21 × 2 and minority 0.26, 0.25 × 2, 0.15 × 2, 0.10, 0.00. These 5f orbitals are found without spin–orbit coupling, which would mix them, so the real states are combinations of them.", "The electrons with a U may settle in several states, and this is the lowest that a search found in this cell. The orbitals with a U have less symmetry than the starting structure, and the atoms were free to follow."]}, "run_times": {"relaxation_and_ground_state": ["The learned potential PET-OMat, first guess at the structure, which DFT may not use (10 atoms): 11 s on 4 vCPUs (AMD EPYC).", "r²SCAN+U single point, 16 runs: from 10 s (10 atoms, 108 k-points, light settings) to 66 s (10 atoms, 400 k-points, spin-polarised) on 4 vCPUs (Intel Xeon), summing to 7.1 min.", "r²SCAN+U single point, 3 runs (20 atoms, spin-polarised): from 16 s (54 k-points, light settings) to 36 s (200 k-points) on 16 vCPUs (Intel Xeon), summing to 71 s.", "r²SCAN+U search for the lowest filling of the orbitals, 3 runs (16 k-points, spin-polarised, light settings): from 15 s (20 atoms) to 84 s (10 atoms) on 4 vCPUs (Intel Xeon), summing to 2.9 min.", "r²SCAN+U relaxation (10 atoms, 5×5×5 k-mesh, spin-polarised, 6 steps): 2.0 min on 4 vCPUs (Intel Xeon).", "r²SCAN+U relaxation, 4 runs (10 atoms, spin-polarised): from 16 s (320 k-points, 2 steps) to 82 s (5×5×5 k-mesh, 8 steps) on 16 vCPUs (Intel Xeon), summing to 2.4 min.", "r²SCAN+U single point with band energies, 2 runs (20 atoms, 200 k-points, spin-polarised): 28 s (bands at 68 k-points) and 37 s (bands at 16 k-points) on 16 vCPUs.", "r²SCAN+U single point with band energies (20 atoms, 49 k-points, bands at 9 k-points, spin-polarised): 62 s on 4 vCPUs (Intel Xeon).", "r²SCAN+U+SOC single point with band energies (20 atoms, 49 k-points, bands at 9 k-points): 3.0 min on 16 vCPUs (Intel Xeon).", "Together these used 2.9 vCPU-hours."]}}